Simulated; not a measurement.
{"material": "amorphous Ge₃₄Te₄₀Se₂₆", "nominal_atomic_percent": {"Ge": 34.0, "Se": 26.0, "Te": 40.0}, "how_its_cells_were_made": "A learned potential (a NEP) cooled 6 melts of about 100 atoms (starting temperature 1200 K) at 0.7 K/ps, under 0.3 GPa, and another, PET-MAD, annealed them. VASP, in r²SCAN+rVV10 without spin, then relaxed each glass's atoms and volume at 0 K. The melts were cooled under a load, which was chosen to bring six trial glasses near their measured densities. So fast a quench leaves more disorder than a real glass has, and the composition may really crystallise or unmix.", "cells": 6, "density": {"method": "The volume that VASP's r²SCAN+rVV10 gave after the learned potential's quench.", "known_error": "It was about 4% under the measured density in 32 chalcogenide glasses and films.", "g_per_cm3": 4.96}, "thermal_conductivity": {"method": "Calculated by the harmonic theory of Allen and Feldman, in r²SCAN+rVV10 without spin, by our plane-wave PAW DFT code. That relaxed each cell's atoms again at its volume, to 0.003 eV/Å, and found its force constants by perturbation theory, at 300 eV and Γ. They were interpolated to 4×4×4 wavevectors, with the long-ranged forces of the Born charges. Those forces are left out in cell 3, where the filled and empty levels at that k-point, which may be a defect's, lie within 0.5 eV, and the levels there are smeared by 0.05 eV. A mode's diffusivity sums its couplings to the others by the heat flux, and we gave that sum's delta function a Gaussian's standard deviation of 0.33 to 0.34 meV, which is four spacings of the lower half of the modes. The modes have Bose–Einstein statistics, and the structure is frozen at every temperature. Anharmonicity, the long free paths of sound waves, any electrons' heat and a film's interfaces are left out.", "known_error": "It usually reads low, and it failed its check on changes. For about 35 chalcogenide glasses and films at room temperature, it gave a median of about 0.75 of the measured value, and 0.6 to 1.15 for eight in ten. Most bulk selenides read about 0.7, as did Ge₂Sb₂Te₅, the best-measured film, while one laboratory's films and two Te-rich glasses mostly read high. It followed the changes among bulk Ge–Ga–Se glasses, but among like tellurides it did worse than assuming none. Other temperatures are unchecked, and many such glasses soften or crystallise below 600 K.", "numerical_tests": "In tests on about ten chalcogenide cells, another k-point moved the value at 300 K by up to 4%, and the recommended 500 eV by about 1% at most. Leaving out the Born charges' forces lowered it by 2 to 6%. VASP's force constants, with our own sum, gave 7% more in one cell. Twice the atoms moved GeSe₂'s by −1 ± 3%.", "cautions": ["Some of these results are doubtful; see the notes after them."], "at_300_k_w_per_m_k": 0.135, "its_standard_error_over_the_cells": 0.002, "by_cell_at_300_k_w_per_m_k": {"1": 0.128, "2": 0.137, "3": 0.143, "4": 0.133, "5": 0.137, "6": 0.132}, "thermal_diffusivity_at_300_k_mm2_per_s": 0.11, "by_temperature_w_per_m_k": {"100 K": 0.125, "150 K": 0.131, "200 K": 0.133, "250 K": 0.134, "300 K": 0.135, "400 K": 0.136, "500 K": 0.136, "600 K": 0.136}, "notes_on_the_results": {"cautions": ["In cells 2 and 5, some interpolated modes away from Γ are imaginary, and are left out."]}}, "minimum_thermal_conductivity": {"method": "Cahill and Pohl's formula, for comparison, with the speeds of sound from Voigt's averages of VASP's r²SCAN+rVV10 elastic constants. For those a learned potential proposed how the ions follow a strain.", "known_error": "It reads high. For about 35 chalcogenides, the value at 300 K was a median 1.3 times the measured one, and 1.1 to 2.1 for eight in ten. Such cells' Young's moduli average about 14% under the measured ones, so the speeds are probably a little low.", "longitudinal_and_transverse_speeds_km_per_s": [2.26, 1.24], "at_300_k_w_per_m_k": 0.26, "at_high_temperature_w_per_m_k": 0.26}, "thermodynamics": {"method": "Our harmonic sums over the same r²SCAN+rVV10 modes of our DFT code, at constant volume.", "known_error": "They weren't checked against measurements. They leave out anharmonicity, expansion, the glass transition and the configurational entropy.", "heat_capacity_j_per_g_k": {"100 K": 0.192, "150 K": 0.222, "200 K": 0.237, "250 K": 0.244, "300 K": 0.248, "400 K": 0.253, "500 K": 0.255, "600 K": 0.256}, "vibrational_entropy_at_300_k_j_per_k_and_mole_of_atoms": 44.0, "zero_point_energy_mev_per_atom": 23.6}, "vibrations": {"method": "Our sums over the same harmonic r²SCAN+rVV10 modes and Allen–Feldman diffusivities of our DFT code, with the cells pooled. A participation ratio is 1 where all atoms share a mode's energy equally.", "known_error": "They weren't checked against measurements. In four cells of various glasses, VASP's wavenumbers agreed within about 5 cm⁻¹ (root mean square). So small a cell describes the lowest band poorly, and overstates a localised mode's participation ratio.", "columns": ["per cent of the modes", "their mean diffusivity in mm²/s", "per cent of the conductivity at 300 K", "their mean participation ratio at Γ", "per cent of the infrared intensity at Γ, by the Born charges of cells 1, 2, 4, 5 and 6"], "by_wavenumber_per_cm": {"0 to 20": [2.7, 0.487, 12.7, 0.34, 0.4], "20 to 40": [9.6, 0.279, 25.3, 0.43, 1.8], "40 to 60": [13.1, 0.199, 24.6, 0.44, 3.4], "60 to 80": [13.5, 0.14, 17.8, 0.45, 5.4], "80 to 100": [10.6, 0.094, 9.4, 0.38, 5.2], "100 to 120": [6.1, 0.049, 2.8, 0.26, 4.7], "120 to 140": [4.6, 0.026, 1.1, 0.17, 4.3], "140 to 160": [6.2, 0.025, 1.4, 0.16, 6.6], "160 to 180": [5.4, 0.015, 0.7, 0.1, 6.9], "180 to 200": [4.3, 0.013, 0.5, 0.08, 8.6], "200 to 220": [5.2, 0.021, 0.9, 0.1, 12.0], "220 to 240": [6.4, 0.024, 1.3, 0.12, 13.9], "240 to 260": [4.7, 0.02, 0.8, 0.11, 12.3], "260 to 280": [4.3, 0.012, 0.4, 0.09, 7.2], "280 to 300": [2.7, 0.007, 0.2, 0.06, 5.8], "300 to 320": [0.7, 0.002, 0.0, 0.03, 1.4]}}, "dielectric_response": {"method": "Perturbation theory in r²SCAN+rVV10 by our DFT code, on one shifted k-point, with the ions' part from the harmonic modes at Γ. One soft mode can dominate that part in a cell, so these are medians over cells 1, 2, 4, 5 and 6.", "known_error": "These weren't checked against measurements, and defect levels in a quenched cell's gap can inflate them. In 99 chalcogenide cells the electronic constant was a median 6% above that of a method in VASP, and the static one 9%. In cells 1, 2, 4, 5 and 6, the program warned that the k-points may be too few for this response.", "electronic_dielectric_constant": 12.3, "static_dielectric_constant": 19.2, "mean_born_charges_e": {"Ge": 2.22, "Se": -1.67, "Te": -0.79}}, "run_times": ["r²SCAN+rVV10 relaxation, perturbation theory with a field and Allen–Feldman sums in our DFT code, 5 runs (100 atoms): 805 to 2,119 s each on 16 vCPUs (AMD EPYC).", "r²SCAN+rVV10 relaxation, perturbation theory and Allen–Feldman sums in our DFT code (100 atoms): 1,115 s on 16 vCPUs (AMD EPYC)."]}